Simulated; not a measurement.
{"material": "amorphous Zn₇₆Sn₁₈Ga₆ oxide", "nominal_atomic_percent": {"Ga": 2.71, "O": 54.75, "Sn": 8.14, "Zn": 34.39}, "how_its_cells_were_made": "The learned potential PET-MAD-S 1.6 cooled 6 melts of about 100 atoms (starting temperature 2400 to 3500 K) at 53 to 78 K/ps, with its pressure corrected to DFT's, to 45% of their starting temperature, and then to 300 K in a few ps. VASP, in r²SCAN+rVV10 without spin, then relaxed each glass's atoms and volume at 0 K. Springs kept the hot anions from pairing. So fast a quench leaves more disorder than a real glass has, and the composition may really crystallise or unmix.", "cells": 6, "density": {"method": "The volume that VASP's r²SCAN+rVV10 gave after the learned potential's quench.", "known_error": "It was 4% from the measured density (root mean square) in 45 oxide glasses and dense films.", "g_per_cm3": 5.84}, "thermal_conductivity": {"method": "Calculated by the harmonic theory of Allen and Feldman, in r²SCAN+rVV10 without spin, by our plane-wave PAW DFT code. That relaxed each cell's atoms again at its volume, to 0.003 eV/Å, and found its force constants by perturbation theory, at 500 eV and Γ. They were interpolated to 4×4×4 wavevectors, with the long-ranged forces of the Born charges. A mode's diffusivity sums its couplings to the others by the heat flux, and we gave that sum's delta function a Gaussian's standard deviation of 0.94 to 0.98 meV, which is four spacings of the lower half of the modes. The modes have Bose–Einstein statistics, and the structure is frozen at every temperature. Anharmonicity, the long free paths of sound waves, any electrons' heat and a film's interfaces are left out.", "known_error": "It usually reads low, and it failed its check on films. For about 55 bulk oxide glasses at room temperature, it gave a median 0.8 of the measured value, and 0.65 to 1.1 for eight in ten. About a quarter of those were measured as diffusivities, which we multiplied by our own heat capacities. For 19 oxide and nitride films the median was 0.8 too, but that range was 0.5 to 1.6, and it predicted the changes between one laboratory's films no better than assuming none. In–Zn and In–Ga–Zn oxides read 0.45 to 0.75, and no oxide of Hf or Zr could be checked. Other temperatures are nearly unchecked, and the cold values can be much lower still, as Si₃N₄'s was at 100 K.", "numerical_tests": "In tests on three to fourteen oxide cells each, other k-points, a higher cutoff or HSE06 moved the value at 300 K by under 2%. Twice the atoms moved Al₂O₃'s by 2%, and SiO₂'s by −1 ± 8%. VASP's force constants, with our own sum, agreed within 3% in two cells.", "at_300_k_w_per_m_k": 0.782, "its_standard_error_over_the_cells": 0.03, "by_cell_at_300_k_w_per_m_k": {"1": 0.703, "2": 0.835, "3": 0.709, "4": 0.778, "5": 0.836, "6": 0.833}, "thermal_diffusivity_at_300_k_mm2_per_s": 0.29, "by_temperature_w_per_m_k": {"100 K": 0.465, "150 K": 0.595, "200 K": 0.682, "250 K": 0.742, "300 K": 0.782, "400 K": 0.831, "500 K": 0.858, "600 K": 0.873}}, "minimum_thermal_conductivity": {"method": "Cahill and Pohl's formula, for comparison, with the speeds of sound from Voigt's averages of VASP's r²SCAN+rVV10 elastic constants. For those a learned potential proposed how the ions follow a strain.", "known_error": "For about 75 oxides and nitrides, the value at 300 K was a median 1.0 times the measured one, and 0.7 to 1.6 for eight in ten. Such cells' Young's moduli average about a fifth under the measured ones, so the speeds are probably a tenth low.", "longitudinal_and_transverse_speeds_km_per_s": [5.11, 2.51], "at_300_k_w_per_m_k": 0.95, "at_high_temperature_w_per_m_k": 1.1}, "thermodynamics": {"method": "Our harmonic sums over the same r²SCAN+rVV10 modes of our DFT code, at constant volume.", "known_error": "They weren't checked against measurements. They leave out anharmonicity, expansion, the glass transition and the configurational entropy.", "heat_capacity_j_per_g_k": {"100 K": 0.215, "150 K": 0.306, "200 K": 0.375, "250 K": 0.425, "300 K": 0.461, "400 K": 0.506, "500 K": 0.53, "600 K": 0.545}, "vibrational_entropy_at_300_k_j_per_k_and_mole_of_atoms": 22.6, "zero_point_energy_mev_per_atom": 60.7}, "vibrations": {"method": "Our sums over the same harmonic r²SCAN+rVV10 modes and Allen–Feldman diffusivities of our DFT code, with the cells pooled. A participation ratio is 1 where all atoms share a mode's energy equally.", "known_error": "They weren't checked against measurements. In four cells of various glasses, VASP's wavenumbers agreed within about 5 cm⁻¹ (root mean square). So small a cell describes the lowest band poorly, and overstates a localised mode's participation ratio.", "columns": ["per cent of the modes", "their mean diffusivity in mm²/s", "per cent of the conductivity at 300 K", "their mean participation ratio at Γ", "per cent of the infrared intensity at Γ, by the Born charges of every cell"], "by_wavenumber_per_cm": {"0 to 50": [1.8, 0.847, 6.8, 0.18, 0.2], "50 to 100": [10.4, 0.423, 18.9, 0.31, 1.2], "100 to 150": [13.7, 0.375, 21.7, 0.34, 2.3], "150 to 200": [9.9, 0.354, 14.3, 0.37, 3.6], "200 to 250": [8.4, 0.286, 9.5, 0.39, 4.9], "250 to 300": [7.0, 0.186, 4.9, 0.35, 6.0], "300 to 350": [5.8, 0.162, 3.4, 0.26, 12.4], "350 to 400": [5.7, 0.168, 3.2, 0.22, 13.1], "400 to 450": [6.1, 0.197, 3.7, 0.23, 17.6], "450 to 500": [6.6, 0.216, 4.1, 0.25, 13.8], "500 to 550": [6.8, 0.219, 3.9, 0.24, 9.1], "550 to 600": [6.3, 0.191, 2.9, 0.22, 6.5], "600 to 650": [5.3, 0.152, 1.7, 0.16, 4.4], "650 to 700": [3.9, 0.098, 0.8, 0.1, 2.8], "700 to 750": [1.9, 0.045, 0.1, 0.05, 1.7], "750 to 800": [0.4, 0.027, 0.0, 0.03, 0.5]}}, "dielectric_response": {"method": "Perturbation theory in r²SCAN+rVV10 by our DFT code, on a shifted 2×2×2 mesh, with the ions' part from the harmonic modes at Γ. One soft mode can dominate that part in a cell, so these are medians over every cell.", "known_error": "These weren't themselves checked against measurements. In 356 oxide cells both constants were a median 2% above those of a method in VASP, whose static constant erred by about 25% against measured oxides. That one was 1.6 to 1.8 times too high for five of nine films with much La or Zr, and only 0.4 to 0.6 of the four highest measured constants, those of Nb₂O₅, SrTa₂O₆, LaLuO₃ and a bismuth borate.", "electronic_dielectric_constant": 4.23, "static_dielectric_constant": 13.7, "mean_born_charges_e": {"Ga": 2.93, "O": -2.07, "Sn": 3.9, "Zn": 2.13}}, "run_times": ["r²SCAN+rVV10 relaxation, perturbation theory with a field and Allen–Feldman sums in our DFT code, 6 runs (97 to 102 atoms): 554 to 725 s each on 16 vCPUs (AMD EPYC)."]}